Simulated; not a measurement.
{"formula": "Ni2MnSn", "space_group": "Fm-3m", "property": "relaxed structure and ground state", "method": {"name": "optB88-vdW", "program": "VASP 6.6.1", "in_general": "The crystal is relaxed with density functional theory in VASP, a plane-wave PAW code, using optB88-vdW, a nonlocal van der Waals functional, with spin. DFT starts from a learned potential's guess (PET-MAD or PET-OMat) where that lies near the starting structure, and from the starting structure too where the guess goes far. A few collinear magnetic orders are tried wherever a moment survives, and the relaxation keeps the starting symmetry unless such an order lowers it. All this is at 0 K, for perfectly ordered crystals, without zero-point energy, spin–orbit coupling or a Hubbard U. VASP gives the energies, forces and stresses, and our own optimiser moves the atoms and the cell, with the stress corrected for the finite cutoff.", "caveats": ["This functional's exchange is a GGA's, which makes a magnetic insulator's gap far too narrow, or closes it. In our test rev-vdW-DF2 gave NiCl₂ 1.0 eV, where HSE06 gave 4.2."]}, "notes": ["This functional's exchange is a GGA's, which makes a magnetic insulator's gap far too narrow, or closes it. In our test rev-vdW-DF2 gave NiCl₂ 1.0 eV, where HSE06 gave 4.2."], "values": {"volume_Å3_per_atom": 13.82, "density_g_per_cm3": 8.74, "formation_energy_eV_per_atom": -0.137, "band_gap_eV": 0.0, "magnetic_order": "ferromagnetic", "net_spin_moment_μB_per_formula_unit": 4.02, "largest_atomic_spin_moment_μB": 3.52}, "structure": {"cell": {"a": 6.047}, "sites": [["Ni", "8c", 0.25, 0.25, 0.25], ["Mn", "4a", 0, 0, 0], ["Sn", "4b", 0.5, 0.5, 0.5]], "relaxed_in": "optB88-vdW", "starting_structure": "a measured one from the Crystallography Open Database", "before_relaxation": {"space_group": "Fm-3m", "cell": {"a": 6.06}, "sites": [["Ni", "8c", 0.25, 0.25, 0.25], ["Mn", "4a", 0, 0, 0], ["Sn", "4b", 0.5, 0.5, 0.5]]}}, "measured": ["Measured at an unlisted temperature: a = 6.060 Å (Physica Status Solidi, Sectio A: Applied Research 76, K117, 1983; COD 1537755). The relaxed volume is 0.6% smaller."], "notes_on_the_results": {"notes": ["Relaxed Ni₂MnSn: space group Fm-3m, 4 atoms in the primitive cell, 13.82 Å³ per atom, 8.74 g/cm³", "Neighbours: Ni has 4 Mn at 2.62 Å, 4 Sn at 2.62 Å and 6 Ni at 3.02 Å. Mn has 8 Ni at 2.62 Å and 6 Sn at 3.02 Å. Sn has 8 Ni at 2.62 Å and 6 Mn at 3.02 Å.", "Formation energy: −0.137 eV per atom, from ferromagnetic fcc Ni (space group Fm-3m), antiferromagnetic γ-Mn (space group I4/mmm, not its usual form) and grey Sn (space group Fd-3m).", "Magnetism: ferromagnetic, with a net moment of 4.02 μB per formula unit (μ₀M = 0.847 T). The moments within atomic spheres, whose radii are about 0.4 of each atom's shortest bond and so grow with it, are Ni 0.22, Mn 3.52 μB.", "This is the lowest state found from five collinear starts. On the structure relaxed from parallel spins, rougher runs with fewer k-points give the states these energies in meV per Mn, by the share of Mn–Mn pairs that are opposed: parallel, 0; 1/4 at 4.27 Å and half at 6.04 Å, +50; 2/3 at 4.27 Å and 1/3 at 6.04 Å, +57; half at 4.27 Å and all at 6.04 Å, +67. With each relaxed and with the full k-points, the best other state of short period lies 67 meV per Mn higher. An order that turns over less often, as with two layers up and two down, or unevenly, as with one spin in four, lies closer to parallel spins, at +50 meV per Mn in the rougher runs, but isn't counted as the best other state. The list leaves out further states, from +83 up.", "Band gap (optB88-vdW): none, so it is a metal. The density of states at the Fermi level, averaged over about 0.1 eV, is 0.65 per eV per atom. Its spin polarisation is 28%, in favour of the minority spin."]}, "run_times": {"this_calculation": ["VASP, optB88-vdW single point, 6 runs (spin-polarised): from 24 s (4 atoms, 5×5×5 k-mesh, light settings) to 4.1 min (8 atoms, 500 k-points) on 16 vCPUs, summing to 10 min.", "VASP, optB88-vdW single point, 2 runs (16 atoms, 128 k-points, spin-polarised, light settings): 4.3 to 5.5 min each on 32 vCPUs.", "The learned potential PET-OMat, finite-difference Hessian to precondition DFT's relaxation, 4 runs: from 10 s (4 atoms) to 11 s (8 atoms) on 4 vCPUs (AMD EPYC), summing to 41 s.", "VASP, optB88-vdW relaxation, 4 runs (spin-polarised, 3 steps): from 2.2 min (4 atoms, 7×7×7 k-mesh) to 10 min (8 atoms, 500 k-points) on 16 vCPUs, summing to 21 min.", "VASP, optB88-vdW single point with band energies (4 atoms, 2,000 k-points, bands at 72 k-points, spin-polarised): 1.9 min on 16 vCPUs (AMD EPYC).", "Together these used 14 vCPU-hours."]}}